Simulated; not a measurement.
{"formula": "Ga4As3P", "space_group": "P-43m", "property": "point defect", "of": {"defect": "P on Ga's site"}, "method": {"name": "DD-RSH-CAM supercell at one k-point, with the atoms held where r²SCAN left them after a search in PBEsol, and corrected for its size", "program": "VASP 6.6.1, with our DFT code for the band gap and the permittivities, and pydefect 0.10.1 for the correction", "known_error": "This sort of defect wasn't checked systematically, but donors' levels deeper than 0.1 eV were 0.4 eV from measured ones on average, and anion vacancies' 0.2 eV."}, "notes": ["Only the nearest neighbours are listed, so longer bonds may be left out.", "The remaining notes are on the crystal's structure and ground state.", "The gap in r²SCAN is typically 20 to 30% too narrow, by our tests."], "caution": "Some of these results are doubtful; see the notes after them.", "values": {"host_band_gap_eV": 1.82, "stable_charges": [2, 1, 0, -1], "transition_levels": [{"charges": "+2/+1", "above_valence_band_eV": 0.86, "below_conduction_band_eV": 0.95}, {"charges": "+1/0", "above_valence_band_eV": 1.08, "below_conduction_band_eV": 0.74}, {"charges": "0/-1", "above_valence_band_eV": 1.8, "below_conduction_band_eV": 0.02}]}, "structure": {"cell": {"a": 5.611}, "sites": [["Ga", "4e", 0.2457, 0.2457, 0.2457], ["As", "3c", 0, 0.5, 0.5], ["P", "1a", 0, 0, 0]], "relaxed_in": "r²SCAN", "starting_structure": "an ordered model of a disordered alloy, made by putting other elements into a structure from the Materials Project or the Crystallography Open Database and relaxing it with the learned potential PET-OMat"}, "ground_state": {"method": "r²SCAN", "program": "our DFT code", "energy_above_hull_meV_per_atom": 5, "magnetic_order": "none"}, "notes_on_the_results": {"notes": ["Charges from +2 to −4 were calculated, in a supercell of 48 atoms whose images lie 9.7 Å apart. There, at one mean-value k-point, away from Γ, VASP relaxed 27 defect structures with PBEsol, and then, with r²SCAN, the best at each charge that the defect held. A relaxation stops, often at its first step in the second functional, once it is predicted to gain under 4 meV more in the first or 8 meV in the second, and that gain is counted. One that runs out of steps may have up to 50 meV left. The size correction (after Kumagai and Oba) uses a static permittivity of 12.9.", "VASP then ran DD-RSH-CAM on six of the defect's structures and on the perfect cell, with the atoms held. Those are the states that were stable in r²SCAN or might become so, and the hybrid hasn't tested any other charge. The valence-band top is the perfect cell's highest level, moved by r²SCAN's step from its k-point to the true top, and the gap of 1.8 eV is DD-RSH-CAM's by our DFT code. DD-RSH-CAM's share of exact exchange falls from 100% at short range to 9% at long range, which is the inverse of the crystal's electronic permittivity, and is half way between at 0.4 Å.", "As the Fermi level rises through the gap, the defect's charge goes from +2 to +1, then 0, then −1. (+2/+1) lies 0.86 eV above the valence-band top and 0.95 eV below the conduction-band bottom. (+1/0) lies 1.08 eV above the valence-band top and 0.74 eV below the conduction-band bottom. (0/−1) lies 1.80 eV above the valence-band top and 0.02 eV below the conduction-band bottom.", "Counting from the valence-band top, the study from r²SCAN's energies, in HSE06's gap of 1.7 eV, has (+2/+1) at 0.69 eV; (+1/0) at 0.96 eV; (0/−1) at 1.60 eV. That puts (+2/+1) 0.98 eV, (+1/0) 0.71 eV and (0/−1) 0.07 eV below HSE06's conduction-band bottom.", "At a charge of +2, it has 1 P at 2.26 Å and 3 As at 2.37 Å, where Ga had 1 P at 2.39 Å and 3 As at 2.44 Å. At a charge of +1, with one unpaired electron and 77% of the atoms' spin on two P and three As, it has 3 As at 2.42 Å and 1 P at 2.43 Å, where Ga had 1 P at 2.39 Å and 3 As at 2.44 Å. At a charge of 0, it has 3 As at 2.34 Å, where Ga had 1 P at 2.39 Å and 3 As at 2.44 Å, and lies 1.4 Å off the site. At a charge of −1, with one unpaired electron and 55% of the atoms' spin on one P and one As, it has 1 P at 2.30 Å and 2 As at 2.39 to 2.48 Å, where Ga had 1 P at 2.39 Å and 3 As at 2.44 Å, and lies 1.0 Å off the site.", "The charge +1 is stable by only 0.11 eV, which is within this method's error, so it may not be stable at all. The level (0/−1) lies so near the conduction-band bottom that the charge −1 may not be stable."]}, "run_times": {"this_property": ["Our DFT code, r²SCAN DFPT permittivity and Born charges with their ground state (8 atoms, 128 k-points, 432-point k-mesh for the density and further k-points of its own for the field's response): 2.8 min on 4 vCPUs (AMD EPYC).", "Our DFT code, RPA@r²SCAN dielectric matrix at one q-point with its ground state (8 atoms, 4 k-points, 737 empty bands, 150 eV screening cutoff): 5 s on 16 vCPUs (AMD EPYC).", "Our DFT code, DD-RSH-CAM single point (8 atoms, 5×5×5 k-mesh): 23 s on 16 vCPUs (AMD EPYC).", "Our DFT code, DD-RSH-CAM's screened stand-in single point with band energies (8 atoms, 5×5×5 k-mesh, bands at 2 k-points): 46 s on 16 vCPUs (AMD EPYC).", "Our DFT code, r²SCAN single point (8 atoms, 54 k-points): 6 s on 4 vCPUs (AMD EPYC).", "Our DFT code, HSE06 single point with band energies (8 atoms, 5×5×5 k-mesh, bands at 2 k-points): 35 s on 16 vCPUs (AMD EPYC).", "Our DFT code, r²SCAN single point with band energies (8 atoms, 5×5×5 k-mesh, bands at 4 k-points): 7 s on 4 vCPUs (AMD EPYC).", "Our DFT code, r²SCAN DFPT Γ-point phonons, permittivity and Born charges with their ground state (8 atoms, 128 k-points, 432-point k-mesh for the density and further k-points of its own for the field's response): 66 s on 16 vCPUs (AMD EPYC).", "pydefect, finite-size charge corrections, 33 runs: 2 to 3 s each on 4 vCPUs, summing to 69 s.", "Its runs, timed or not, include those on the perfect crystal, and the semilocal search for the defect's structures."]}}